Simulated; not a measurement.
{"formula": "ScCoGe3", "space_group": "Cmmm", "property": "Bader charges", "method": {"name": "r²SCAN, with Bader's analysis of the density", "program": "our DFT code", "known_error": "In our tests on over 100 crystals, our DFT code's and VASP's mean charges of an element differed by 0.01 e in the median, and by about 0.3 e at most, in perchlorates, where our DFT code's match a calculation with all the electrons."}, "notes": ["Sites are numbered by element in the order of the structure's list, and are given only where an element's atoms differ by 0.05 e or more.", "A Bader charge is not an oxidation state: in a salt it's usually smaller, and in an alloy it also counts how the atoms share the space.", "Our own script averages the atoms' charges, and gives any maximum of the density on a bond between two like atoms of a non-metal or metalloid to those atoms.", "Electrons between the atoms, as in an electride, count as an atom's unless the density has a maximum there.", "The remaining notes are on the crystal's structure and ground state.", "r²SCAN puts the magnetic metals Cr, Fe and Co too low in energy beside many of their compounds, so one that has been made can seem unstable, most of all where that element is among its competing phases."], "structure": {"cell": {"a": 3.98, "b": 21.318, "c": 3.948}, "sites": [["Sc", "4i", 0, 0.168, 0], ["Co", "4j", 0, 0.3885, 0.5], ["Ge", "4i", 0, 0.4421, 0], ["Ge", "4j", 0, 0.0585, 0.5], ["Ge", "4j", 0, 0.2848, 0.5]], "relaxed_in": "r²SCAN", "starting_structure": "a calculated one from the Alexandria database"}, "values": {"mean_charges_e": {"Sc": 1.6, "Co": -0.63, "Ge": -0.32}, "charges_of_unlike_sites_e": {"Ge1": -0.06, "Ge2": -0.09, "Ge3": -0.81}, "mean_basin_volumes_Å3": {"Sc": 11.9, "Co": 14.3, "Ge": 19.2}}, "ground_state": {"method": "r²SCAN", "program": "our DFT code", "energy_above_hull_meV_per_atom": 39, "magnetic_order": "none"}, "run_times": {"this_property": ["Our DFT code, r²SCAN single point with Bader charges (10 atoms, 560 k-points): 40 s on 4 vCPUs (AMD EPYC)."]}}